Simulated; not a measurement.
{"material": "amorphous Sn₃₈Ga₃₃Zn₂₉ oxide", "family": "amorphous oxide semiconductors", "design": {"base": "Ga", "second": "Sn", "second_percent": 38, "third": "Zn", "third_percent": 29, "fourth": null, "fourth_percent": 0}, "nominal_atomic_percent": {"Ga": 12.97, "O": 60.71, "Sn": 14.93, "Zn": 11.39}, "method": "The learned potential PET-MAD-S 1.6 cooled 6 melts of about 100 atoms (starting temperature 3200 to 3600 K) at 70 to 80 K/ps, with its pressure corrected to DFT's, to 45% of their starting temperature, and then to 300 K in a few ps. r²SCAN+rVV10 then relaxed each glass's atoms and volume at 0 K. Springs kept the hot anions from pairing. So fast a quench leaves more disorder than a real glass has, and the composition may really crystallise or unmix. VASP then calculated the cells in r²SCAN+rVV10 at one k-point, without spin. A cell counts as relaxed if no force is over 0.15 eV/Å. A learned potential proposes how the ions follow a strain or a field, and directions in which it slides are pinned. That can leave one cell's modulus a fifth too high. The moduli are Voigt's averages, an upper bound. Neighbours are counted within 1.32 times the cation's usual distance to its three nearest anions, and their means are over the cations. The mean bond length averages each kind of bond's median. The formation energy is from the elements' crystals and molecules, whose runs had their own cutoff and k-meshes, with no correction. The electrons' responses are plain r²SCAN's. ε∞ is from our DFT code, by perturbation theory on a 3×3×3 mesh, with the cells as VASP had relaxed them. The ions' part of κ is VASP's, with Born charges from a finite field at one k-point. The spectrum is VASP's, of independent electrons on a 3×3×3 mesh, with the empty bands raised by HSE06's shift. Tauc's line is fitted where α is 30,000 to 200,000 per cm, and no gap is given where it ends well below the cells' lowest transitions. The index is at 633 nm, from our DFT code's ε∞, with that spectrum's dispersion.", "check_against_measurements": {"summary": "Against measurements on dense films and bulk glasses of oxides and oxynitrides, this method's mean error, and its root-mean-square error in a change, were: density 1% low and 5% (45 cases); Young's modulus 18% low and 21% (29 cases); index 1% high and 3% (34 cases); dielectric constant κ 3% low and 37% (76 cases); Tauc gap 13% low and 23% (31 cases, and 1 with no value). Over amorphous materials of all sorts, they were 1% high and 2% for 50 bond lengths, and 1% high and 13% for 53 coordination numbers. No formation energy or thermal conductivity was compared. Those cases had ε∞ from VASP's finite field at one k-point, so the index and κ with our DFT code's ε∞ haven't been compared with measurements.", "properties": {"density": {"bar": "met", "least_change_taken_as_resolved": "12%"}, "Young's modulus": {"bar": "missed, with an error in a change of 21% (23% among films), against a bar of 11% and 64% for predicting no change", "least_change_taken_as_resolved": "26%"}, "refractive index": {"bar": "missed, with an error in a change of 4.1% among films, against a bar of 3.5% and 19% for predicting no change", "least_change_taken_as_resolved": "7%"}, "dielectric constant κ": {"bar": "missed, with an error in a change of 37% (45% among films), against a bar of 15% and 90% for predicting no change", "least_change_taken_as_resolved": "57%"}, "mean bond length": {"bar": "missed, with an error in a change of 2.7% among films, against a bar of 2% and 22% for predicting no change", "least_change_taken_as_resolved": "4%"}, "mean coordination number": {"bar": "missed, with an error in a change of 13% (15% among films), against a bar of 10% and 69% for predicting no change", "least_change_taken_as_resolved": "17%"}}}, "density_g_per_cm3": {"mean": 6.003, "standard_error": 0.036, "cells": 6}, "youngs_modulus_gpa": {"mean": 116.563, "standard_error": 3.412, "cells": 6}, "refractive_index": {"mean": 2.056, "standard_error": 0.011, "cells": 4}, "static_dielectric_constant": {"mean": 13.999, "standard_error": 0.629, "cells": 4}, "mean_coordination": {"mean": 5.068, "standard_error": 0.026, "cells": 6}, "mean_bond_length_angstrom": {"mean": 2.0, "standard_error": 0.003, "cells": 6}, "formation_energy_ev_per_atom": {"mean": -1.792, "standard_error": 0.003, "cells": 6}, "reuss_lower_bound_on_youngs_modulus_gpa": 104.542, "neighbours": {"Ga": {"O": {"number": 4.769, "median_distance_angstrom": 1.913}}, "O": {"Ga": {"number": 1.016, "median_distance_angstrom": 1.913}, "Sn": {"number": 1.426, "median_distance_angstrom": 2.061}, "Zn": {"number": 0.839, "median_distance_angstrom": 2.003}}, "Sn": {"O": {"number": 5.8, "median_distance_angstrom": 2.061}}, "Zn": {"O": {"number": 4.449, "median_distance_angstrom": 2.003}}}, "notes_on_the_results": {"remarks": ["HSE06's highest filled and lowest empty levels at Γ, which may be a defect's, lie 2.62, 2.88, 2.49, 2.59 eV apart in the cells. It puts the six levels on each side of the gap 1.20 eV further apart, on average, than r²SCAN does.", "No Tauc gap is given, since the fitted line ends below the cells' lowest transitions.", "The cells' own indices are 2.075, 2.028, 2.073, 2.048, and those cells' mean density is 5.978 g/cm³."]}, "run_times": ["r²SCAN response to a field in our DFT code, 4 runs (97 to 104 atoms): 27 to 31 s each on one H100."]}